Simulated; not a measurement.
{"formula": "Ba2AgSb", "space_group": "Fm-3m", "property": "point defect", "of": {"defect": "Sn on Sb's site"}, "method": {"name": "HSE06 supercell at one k-point, with the atoms held where r²SCAN+rVV10 left them after a search in PBEsol, and corrected for its size", "program": "VASP 6.6.1, with our DFT code for the band gap and the permittivities, and pydefect 0.10.1 for the correction"}, "notes": ["Charges from +1 to −1 were calculated, in a supercell of 48 atoms whose images lie 11.7 Å apart. There, at one mean-value k-point, away from Γ, VASP relaxed eight defect structures with PBEsol, and then, with r²SCAN+rVV10, the best at each charge that the defect held. A relaxation stops, often at its first step in the second functional, once it is predicted to gain under 4 meV more in the first or 8 meV in the second, and that gain is counted. One that runs out of steps may have up to 50 meV left. The size correction (after Kumagai and Oba) uses a static permittivity of 34.", "Only the nearest neighbours are listed, so longer bonds may be left out.", "A shallow level's depth isn't the hybrid's own, since the model takes its mass and permittivity from the study in r²SCAN."], "caution": "Some of these results are doubtful; see the notes after them.", "values": {"host_band_gap_eV": 0.48, "stable_charges": [0, -1], "transition_levels": [{"charges": "0/-1", "above_valence_band_eV": 0.0, "below_conduction_band_eV": 0.48, "kind": "shallow acceptor"}]}, "structure": {"cell": {"a": 8.259}, "sites": [["Ba", "8c", 0.25, 0.25, 0.25], ["Ag", "4a", 0, 0, 0], ["Sb", "4b", 0.5, 0.5, 0.5]], "relaxed_in": "r²SCAN+rVV10", "starting_structure": "a calculated one from the Alexandria database"}, "ground_state": {"method": "r²SCAN+rVV10", "program": "our DFT code", "energy_above_hull_meV_per_atom": 48, "magnetic_order": "none"}, "notes_on_the_results": {"notes": ["VASP then ran HSE06 on two of the defect's structures and on the perfect cell, with the atoms held. Those are the states that were stable in r²SCAN or might become so, and the hybrid hasn't tested any other charge. The valence-band top is the perfect cell's highest level, moved by r²SCAN's step from its k-point to the true top, and the gap of 0.5 eV is HSE06's by our DFT code. These values leave out spin–orbit coupling, which hardly changes the ground state's gap.", "As the Fermi level rises through the gap, the defect's charge goes from 0 to −1. (0/−1) is shallow: no deeper state of its hole was found, and a hydrogen-like model with a calculated band mass of 0.22 free-electron masses binds it by under 0.01 eV. No positive state was found to be stable in the gap.", "Counting from the valence-band top, the study from r²SCAN+rVV10's energies, in the same gap, has (0/−1) shallow, under 0.01 eV from the valence-band top by a hydrogen-like model.", "At a charge of −1, it has 8 Ba at 3.57 to 3.60 Å and 6 Ag at 4.03 to 4.06 Å, where Sb had 8 Ba at 3.58 Å and 6 Ag at 4.13 Å.", "In HSE06 some of the charge is in a band at a charge of 0, so that state is left out.", "These further numbers aren't settled. A state at a charge of 0 isn't counted, since some of the charge is in a band. If it is counted, then by HSE06's own states, at 0 and −1, (0/−1) lies 0.13 eV above the valence-band top. The energy of so spread a hole depends on the cell. At its one k-point, the perfect crystal's highest filled level lies 0.16 eV below the valence-band top, and the hole gains up to 0.08 eV by exchange with itself.", "The remaining notes are on the crystal's structure and ground state.", "In r²SCAN+rVV10, a gap as narrow as this crystal's is often half the real one, or less."], "on_the_method": {"known_error": "Only two deep acceptors' levels were checked, which were 0.06 and 0.13 eV deeper than measured."}}, "run_times": {"this_property": ["Our DFT code, r²SCAN single point, 2 runs (4 atoms): 5 s (4×4×4 k-mesh) and 6 s (7×7×7 k-mesh) on 4 vCPUs (AMD EPYC).", "Our DFT code, r²SCAN single point with band energies, 4 runs (4 atoms, 6×6×6 k-mesh): from 5 s (bands at 7 k-points) to 8 s (bands at 49 k-points) on 4 vCPUs (AMD EPYC), summing to 26 s.", "Our DFT code, HSE06 single point with band energies (4 atoms, 5×5×5 k-mesh, bands at 5 k-points): 57 s on 16 vCPUs (AMD EPYC).", "Our DFT code, r²SCAN single point with band energies (4 atoms, 5×5×5 k-mesh, bands at 4 k-points): 5 s on 4 vCPUs (Intel Xeon).", "Our DFT code, r²SCAN DFPT Γ-point phonons, permittivity and Born charges with their ground state (4 atoms, 6×6×6 k-mesh, 9×9×9 k-mesh for the density and further k-points of its own for the field's response): 98 s on 4 vCPUs (Intel Xeon).", "pydefect, finite-size charge corrections, 8 runs: 2 to 3 s each on 4 vCPUs, summing to 18 s.", "Its runs, timed or not, include those on the perfect crystal, and the semilocal search for the defect's structures."]}}